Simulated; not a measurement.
{"formula": "Ca2ZnN2", "space_group": "C2/m", "property": "relaxed structure and formation energy", "method": {"name": "r²SCAN", "program": "dft", "known_error": "On compounds other than oxides and halides in our tests, it missed measured formation enthalpies by 0.06 eV per atom and volumes by 1.6% on average. Its competing phases and elements may have used any of our builds. Put on one zero, their energies agreed within 0.13 meV per atom in nine of ten, but about one magnetic run in fifty ended in another state."}, "notes": ["A learned potential took the relaxation's first steps, and DFT finished it. No distortion of lower symmetry was looked for, except any that an order of spins or orbitals brings, so the crystal may be unstable against one.", "The hull is built from a list of measured and predicted phases of these elements, in the same method. Most of those were relaxed by a learned potential and then loosely by DFT, which in a few left the potential's cell as it was.", "A label such as Ca1 counts that element's sites, in the structure's order.", "The formation energy is relative to fcc Ca, hcp Zn and N₂ molecules."], "structure": {"cell": {"a": 11.145, "b": 4.897, "c": 7.097, "beta": 122.49}, "sites": [["Ca", "4i", 0.0483, 0, 0.2596], ["Ca", "4i", 0.333, 0, 0.9421], ["Zn", "4i", 0.3606, 0, 0.3704], ["N", "4i", 0.1794, 0, 0.0918], ["N", "4i", 0.4653, 0, 0.6912]], "relaxed_in": "r²SCAN", "before_relaxation": {"source": "a calculated one from the Alexandria database", "space_group": "C2/m", "cell": {"a": 11.267, "b": 4.927, "c": 7.16, "beta": 122.34}, "sites": [["Ca", "4i", 0.0468, 0, 0.2577], ["Ca", "4i", 0.3328, 0, 0.9432], ["Zn", "4i", 0.3602, 0, 0.3718], ["N", "4i", 0.1788, 0, 0.0923], ["N", "4i", 0.4666, 0, 0.6935]]}}, "values": {"formation_energy_eV_per_atom": -0.769, "energy_above_hull_meV_per_atom": 100, "cohesive_energy_eV_per_atom": 3.81, "band_gap_eV": 0.8, "gap_is_direct": true, "least_direct_gap_eV": 0.8, "density_g_per_cm3": 3.53, "volume_Å3_per_atom": 16.34, "magnetic_order": "none", "dimensions_of_bonding": 3, "is_polar": false, "nearest_neighbours_Å": {"Zn–N": 1.92, "Ca–N": 2.33}, "neighbours": {"Ca1": "4 N (1 at 2.33, 1 at 2.42 and 2 at 2.49 Å) [CaN₄, with angles of 92, 94, 100 and 159°]", "Ca2": "5 N (4 at 2.35 to 2.46 and 1 at 2.86 Å) [CaN₅ square pyramid]", "Zn": "3 N (2 at 1.92 and 1 at 2.21 Å, the nearest two 148° apart) and 1 Zn at 2.63 Å [distorted ZnN₃ trigonal plane]", "N1": "1 Zn at 1.92 Å and 5 Ca at 2.33 to 2.46 Å", "N2": "2 Zn at 1.92 and 2.21 Å and 4 Ca (1 at 2.35, 2 at 2.49 and 1 at 2.86 Å)"}, "shortest_distances_of_other_pairs_Å": {"Ca–Zn": 2.89, "Ca–Ca": 3.24}, "lowest_mixture_of_other_formulas": [{"formula": "Ca3N2", "space_group": "Ia-3", "share_of_atoms": 0.5, "formation_energy_eV_per_atom": -0.953, "structure_is_from": "the Materials Project"}, {"formula": "CaZn2N2", "space_group": "P-3m1", "share_of_atoms": 0.5, "formation_energy_eV_per_atom": -0.546, "structure_is_from": "the Materials Project"}], "energy_above_that_mixture_meV_per_atom": -20}, "measured": ["Measured on Ca2ZnN2 (crystalline Ca2ZnN2, I4/mmm): band gap 1.6 eV (powder).", "Measured on Ca2ZnN2 (I4/mmm): formation enthalpy -379 kJ/mol, or -0.785 eV/atom (298 K, calorimetry).", "Measured on Ca2ZnN2 (I4/mmm): formation enthalpy -378.9 kJ/mol, or -0.7854 eV/atom (powder, high-temperature oxide melt drop solution calorimetry).", "Measured on Ca2ZnN2 (I4/mmm): formation enthalpy -379 kJ/mol (298 K, calorimetry).", "Measured on Ca2ZnN2 (crystalline Ca2ZnN2, I4/mmm): smallest direct gap 1.9 eV (powder).", "Measured on Ca2ZnN2 (I4/mmm): volume 16.26 Å³/atom (diffraction)."], "notes_on_the_results": {"notes": ["Through its 4 N, Ca1 shares edges with 5 Ca, and corners with 4 Ca (Ca–N–Ca 98 to 176°) and 6 Zn. Through its 5 N, Ca2 shares edges with 7 Ca and 1 Zn, and corners with 4 Ca (Ca–N–Ca 98 to 176°) and 5 Zn. Through its 3 N, Zn shares edges with 1 Ca and 1 Zn, and corners with 11 Ca.", "The crystal lies 100 meV per atom above another structure of this formula, a measured one (COD 1005002) in space group I4/mmm. That structure has a formation energy of −0.869 eV per atom and 15.9 Å³ per atom, and is listed with 5 atoms in its primitive cell. On its own mesh of k-points, that structure's gap is 1.0 eV in r²SCAN.", "No moments survive from a start with parallel spins.", "The band gap is direct, at Γ.", "At its size, the gap in r²SCAN is typically 20 to 40% too narrow, by our tests, and can be under half the real one."]}, "run_times": {"relaxation_and_ground_state": ["The learned potential PET-MAD, first guess at the structure, which DFT may not use (10 atoms): 10 s on 4 vCPUs (AMD EPYC).", "r²SCAN single point, 3 runs (10 atoms): from 9 s (60 k-points, spin-polarised) to 16 s (240 k-points) on 4 vCPUs (Intel Xeon), summing to 41 s.", "r²SCAN relaxation (10 atoms, 108 k-points, 6 steps): 11 s on 16 vCPUs (Intel Xeon).", "r²SCAN single point with band energies (10 atoms, 160 k-points, bands at 222 k-points): 8 s on 16 vCPUs (AMD EPYC).", "r²SCAN single point with band energies (10 atoms, 160 k-points, bands at 11 k-points): 13 s on 4 vCPUs (Intel Xeon).", "Together these used 9.3 vCPU-minutes."]}}